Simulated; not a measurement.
{"conductor": "Mo (bcc)", "boundary": "Σ5 (430)/(100)[001] asymmetric tilt boundary", "disorientation_deg": 36.9, "series": ["The resistance of grain boundaries in Mo (bcc): the misorientation of the (310) twin, on other planes through [001]", "The resistance of the Σ5 (430)/(100)[001] asymmetric tilt boundary in cubic conductors"], "method": "Landauer transmission at zero bias between two semi-infinite perfect crystals, from plane-wave PAW DFT in our DFT code, in r²SCAN, PBEsol and LAK (the meta-GGA of Lebeda, Aschebrock and Kümmel), all on one structure. The junction's potential comes from a slab of 164 atoms, with about 15 Å or more of each crystal, k-points that span 38 Å or more, a Gaussian smearing of 0.1 eV and no search for lower electronic states. Each crystal's potential comes from a bulk run of its own. The plane waves fade out smoothly around 450 eV in r²SCAN, 300 eV in PBEsol and 570 eV in LAK. The conductance per area, G, is averaged over the electrons' energies at 300 K, with the atoms at rest, and is summed over 670 inequivalent k-points in r²SCAN, which the program refined. With G₁ and G₂ the perfect crystals' ballistic conductances, the specific resistance is 1/G − (1/G₁ + 1/G₂)/2, a formula that takes the arriving electrons' directions to be randomised. 1 fΩ m² is 10⁻¹⁵ Ω m². In r²SCAN, PBEsol and LAK we left out the program's second self-consistent run, at 300 K and on refined k-points.", "structure_found_by": "The clean boundary is flat, ordered and at 0 K. 1,167 trials on interatomic potentials, ranked by the learned potential PET-MAD, proposed its forms. r²SCAN relaxed the best in a periodic bicrystal, whose boundaries are about 14 Å apart, and this is the lowest that ended soundly, or the simplest that ties with it. It was then set between two perfect crystals at r²SCAN's lattice, which were held at the offset of that bicrystal's grains, and r²SCAN relaxed the 21 Å between them again, in a slab with about 7 Å or more of each.", "tests": "On 15 ordered grain boundaries in 11 conductors, 25 Å of each crystal in the slab changed the resistance by at most 0.5%. Relaxing a region about 10 Å thicker around each of those boundaries changed its resistance by at most 2%. As a second code, SIESTA with TBtrans repeated 200 of our smaller ordered boundaries in PBEsol, on the same structures and by the same formula. Of those, 95 had a guest, and 183 were drawn at random. It gave no result on 2 more. Our DFT code's whole resistance differed from SIESTA's by a median 1.3%, and by at most 20%.", "lab_check": "This method missed its lab check. As a share of what measured polycrystals show for each boundary crossed, which is itself uncertain by up to twofold, the median resistance of clean coincidence boundaries was about 90% in Al, 20% in Cu and 20% in Ni. Against less certain measurements it was about 50% in Au and 80% in Mo. Aluminium's coherent twin resisted 9 times as much as in its one measurement, in each of two programs. Earlier studies by this method missed too, as real boundaries in bulk metals resisted more than the calculated ones.", "doubts": ["Some of these results are doubtful; see the notes after them."], "results": {"r²SCAN": {"specific_resistance_fOhm_m2": 0.943, "conductance_per_fOhm_m2": 0.5644, "perfect_crystal's_ballistic_conductance_per_fOhm_m2": {"lower grain": 1.18, "upper grain": 1.24}, "percent_of_channels_reflected": {"lower grain": 52.1, "upper grain": 54.3}, "percent_that_must_reflect_for_want_of_a_channel_at_the_same_wavevector_of_this_cell": {"lower grain": 4.0, "upper grain": 8.0}, "program's_estimate_of_the_k_sum's_error_in_the_conductance_percent": 0.8}, "PBEsol": {"specific_resistance_fOhm_m2": 0.902, "conductance_per_fOhm_m2": 0.5862, "perfect_crystal's_ballistic_conductance_per_fOhm_m2": {"lower grain": 1.22, "upper grain": 1.27}, "percent_of_channels_reflected": {"lower grain": 51.9, "upper grain": 53.9}, "percent_that_must_reflect_for_want_of_a_channel_at_the_same_wavevector_of_this_cell": {"lower grain": 4.0, "upper grain": 8.0}, "program's_estimate_of_the_k_sum's_error_in_the_conductance_percent": 0.7}, "LAK": {"specific_resistance_fOhm_m2": 0.997, "conductance_per_fOhm_m2": 0.5386, "perfect_crystal's_ballistic_conductance_per_fOhm_m2": {"lower grain": 1.13, "upper grain": 1.19}, "percent_of_channels_reflected": {"lower grain": 52.5, "upper grain": 54.9}, "percent_that_must_reflect_for_want_of_a_channel_at_the_same_wavevector_of_this_cell": {"lower grain": 3.0, "upper grain": 8.0}, "program's_estimate_of_the_k_sum's_error_in_the_conductance_percent": 0.8}}, "range_across_methods_as_percent_of_their_mean": 10.0, "resistivity_that_one_such_boundary_across_a_line_every_10_nm_would_add_uOhm_cm": {"r²SCAN": 9.43, "PBEsol": 9.02, "LAK": 9.97}, "copper_calculated_likewise": {"boundary": "Σ5 (210)[001] symmetric tilt boundary", "specific_resistance_fOhm_m2": {"r²SCAN": 0.142, "PBEsol": 0.14, "LAK": 0.146}, "this_boundary's_over_that": {"r²SCAN": 6.6, "PBEsol": 6.4, "LAK": 6.8}}, "the_boundary": {"about": "In r²SCAN, for the clean boundary in the periodic bicrystal. A bond joins atoms within 3.8 Å. An atom is disturbed if its neighbours lie, as a root mean square, over a tenth of the shortest bond from their places in either grain.", "lattice_constants_A": [3.151, 3.151, 3.151], "energy_J_m2": 2.156, "excess_volume_A3_per_A2": 0.25, "repeat's_area_A2": 49.6, "the_boundary's_plane_is": "no mirror or glide plane", "disturbed_atoms_per_nm2": 32.2, "net_bonds_missing_per_nm2": 12.1, "shortest_distances_A": {"bicrystal": {"Mo–Mo": 2.46}, "bulk": {"Mo–Mo": 2.73}}}, "its_electrons": {"method": "r²SCAN", "percent_reflected_at_0.15_eV_below_the_Fermi_level_at_it_and_0.15_eV_above": [53, 53, 53], "least_and_most_Bader_charge_e": {"between_the_crystals": {"Mo": [-0.12, 0.06]}, "in_the_lower_crystal": {"Mo": 0.01}}}, "structure": {"repeat_in_the_plane_A": [[3.1508, 0.0, 0.0], [0.0, 15.7539, 0.0]], "lower_crystal": {"fills_the_heights_below_A": 3.235, "vectors_A": [[3.1508, 0.0, 0.0], [0.0, 15.7539, 0.0], [-1.5754, 2.2055, 0.3151]], "atoms_A": [["Mo", 0.788, 6.774, 6.228]]}, "atoms_between_A": [["Mo", 2.363, 2.679, 3.393], ["Mo", 0.789, 4.888, 3.705], ["Mo", 2.366, 7.093, 4.026], ["Mo", 0.786, 9.297, 4.337], ["Mo", 2.361, 11.5, 4.657], ["Mo", 0.785, 13.704, 4.967], ["Mo", 2.358, 0.155, 5.286], ["Mo", 0.789, 2.366, 5.592], ["Mo", 2.366, 4.578, 5.913], ["Mo", 0.79, 6.785, 6.23], ["Mo", 2.367, 8.983, 6.55], ["Mo", 0.78, 11.182, 6.865], ["Mo", 2.348, 13.386, 7.182], ["Mo", 0.778, 15.595, 7.485], ["Mo", 2.368, 2.049, 7.795], ["Mo", 0.802, 4.272, 8.103], ["Mo", 2.377, 6.478, 8.44], ["Mo", 0.784, 8.672, 8.766], ["Mo", 2.344, 10.862, 9.084], ["Mo", 0.766, 13.06, 9.375], ["Mo", 2.351, 15.271, 9.685], ["Mo", 0.766, 1.736, 9.983], ["Mo", 2.416, 3.977, 10.263], ["Mo", 0.821, 6.188, 10.668], ["Mo", 2.364, 8.321, 10.989], ["Mo", 0.758, 10.557, 11.288], ["Mo", 2.295, 12.743, 11.604], ["Mo", 0.791, 14.908, 11.851], ["Mo", 2.203, 1.394, 12.187], ["Mo", 0.949, 3.763, 12.351], ["Mo", 2.501, 5.823, 13.073], ["Mo", 0.771, 8.009, 13.184], ["Mo", 2.385, 10.179, 13.441], ["Mo", 0.352, 12.484, 13.911], ["Mo", 2.97, 15.562, 14.156], ["Mo", 2.876, 2.868, 14.289], ["Mo", 1.338, 4.627, 15.518], ["Mo", 1.703, 7.698, 15.525], ["Mo", 1.51, 14.005, 15.674], ["Mo", 1.428, 10.903, 15.681], ["Mo", 1.384, 1.361, 15.729], ["Mo", 3.041, 6.143, 17.101], ["Mo", 3.055, 9.272, 17.133], ["Mo", 2.991, 3.021, 17.243], ["Mo", 3.066, 12.44, 17.206], ["Mo", 3.018, 15.583, 17.268], ["Mo", 1.431, 4.59, 18.73], ["Mo", 1.478, 7.72, 18.717], ["Mo", 1.442, 1.431, 18.806], ["Mo", 1.48, 10.856, 18.773], ["Mo", 1.465, 14.015, 18.805], ["Mo", 3.038, 6.153, 20.3], ["Mo", 3.02, 3.008, 20.35], ["Mo", 3.046, 9.286, 20.306], ["Mo", 3.027, 15.594, 20.372], ["Mo", 3.042, 12.429, 20.344], ["Mo", 1.461, 10.861, 21.92], ["Mo", 1.465, 7.718, 21.898], ["Mo", 1.455, 4.58, 21.906], ["Mo", 1.453, 1.428, 21.936], ["Mo", 1.457, 14.019, 21.939], ["Mo", 3.038, 12.441, 23.489], ["Mo", 3.039, 9.292, 23.477], ["Mo", 3.034, 6.148, 23.475], ["Mo", 3.034, 3.002, 23.487], ["Mo", 3.033, 15.598, 23.496]], "upper_crystal": {"fills_the_heights_above_A": 24.278, "vectors_A": [[-3.1508, 0.0, 0.0], [0.0, -3.1508, 0.0], [1.5754, 1.5754, 1.5754]], "atoms_A": [["Mo", -0.115, 9.298, 20.339]]}}, "notes_on_the_results": {"doubts": ["In the transmission's longer slab r²SCAN leaves a force of 0.13 eV/Å on a relaxed atom."]}, "run_times": ["r²SCAN relaxation between two leads, in our DFT code (108 atoms): 24 s on one H200.", "r²SCAN transmission in our DFT code (164 atoms): 8,049 s on 32 vCPUs (Intel Xeon).", "PBEsol transmission in our DFT code (164 atoms): 240 s on one H100.", "LAK transmission in our DFT code (164 atoms): 285 s on one H100."]}